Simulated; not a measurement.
{"formula": "NdPt5", "space_group": "P6/mmm", "property": "surface energy and work function", "of": {"face": "(0 0 0 1)", "terminations": ["NdPt2, with 3 Pt at 2.21 Å beneath it as cut", "3 Pt, with NdPt2 at 2.21 Å beneath it as cut"]}, "method": {"name": "r²SCAN on a slab", "program": "our DFT code", "known_error": "In our r²SCAN tests, work functions were 0.2 eV too low on average and up to 0.7 (37 faces of 16 crystals), and five elements' mean surface energies within 21% of measurement; compounds' are untested."}, "notes": ["The surface stress is rough: in our test on one face of a metal, it went from 0.8 to 1.9 N/m with the mesh and the thickness.", "The cut breaks 24.0 Nd–Pt (3.48 Å) and 24.0 Pt–Pt (2.70 Å) bonds per nm², for the two new faces together.", "The slab's two sides differ, so its energy and stress are their means, and any pair of numbers is in the order of the terminations.", "The slab is bare and stoichiometric. A learned potential (PET-OMat) chose its cut and starting positions, from which r²SCAN relaxed it, with its middle held. A reconstruction may have been missed, and no other thickness was tried.", "The values leave out spin–orbit coupling.", "The remaining notes are on the crystal's structure and ground state.", "Nd is calculated as trivalent, with its 4f electrons held in the core, so their moment and levels are left out. Its PAW file is pslibrary's, regenerated with an added f projector that was set by agreement with VASP.", "The ground state's values with spin–orbit coupling are our DFT code's without it, plus the changes that VASP finds in r²SCAN, since our DFT code can't add it with our PAW files that hold 4f electrons in the core."], "structure": {"cell": {"a": 5.375, "c": 4.415}, "sites": [["Nd", "1a", 0, 0, 0], ["Pt", "2c", "1/3", "2/3", 0], ["Pt", "3g", 0.5, 0, 0.5]], "relaxed_in": "r²SCAN", "starting_structure": "a measured one from the Crystallography Open Database", "slab": {"atoms": 24, "thickness_A": 17.7, "surface_cell": {"a": 5.38, "b": 5.38, "gamma": 120.0}}}, "values": {"mean_surface_energy_J_per_m2": 1.88, "work_function_eV": [4.65, 5.46], "mean_tensile_surface_stress_averaged_over_directions_N_per_m": 2.2, "outer_atoms_move_out_from_slab_middle_A": [{"Nd": -0.3, "Pt": 0.03}, {"Pt": -0.06}]}, "ground_state": {"method": "r²SCAN", "program": "our DFT code", "energy_above_hull_meV_per_atom": 0, "magnetic_order_without_4f_moments": "none"}, "run_times": {"this_property": ["The learned potential PET-OMat, first guess at the structure, which DFT may not use (6 atoms): 11 s on 4 vCPUs (AMD EPYC).", "The learned potential PET-OMat, screening and relaxations of candidate slabs, 4 runs (at most 112 atoms): from 47 s (1 face) to 4.1 min (12 faces) on 16 vCPUs (AMD EPYC), summing to 6.7 min.", "Our DFT code, r²SCAN relaxation in a fixed cell, 7 runs (cell with vacuum): from 31 s (24 atoms, 49 k-points, 4 steps) to 5.6 min (60 atoms, 24 k-points, 6 steps) on 16 vCPUs (Intel Xeon), summing to 18 min.", "Our DFT code, r²SCAN single point, 11 runs: from 23 s (12 atoms, 1,155 k-points) to 4.6 min (60 atoms, 55 k-points, cell with vacuum) on 16 vCPUs, summing to 21 min.", "Our DFT code, r²SCAN single point, 3 runs (6 atoms): from 23 s (1,815 k-points) to 94 s (2,541 k-points) on 4 vCPUs (Intel Xeon), summing to 3.2 min.", "Together these used 12 vCPU-hours.", "These runs were for 7 cuts of its faces together."]}}